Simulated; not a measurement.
{"series": "Selective deposition: a molecule's loss from a layer of Hthd [2,2,6,6-tetramethyl-3,5-heptanedione (enol)] on bare Ru(0001), by each co-reactant", "what_changes": "the co-reactant", "about": "These values are gathered from the members' own records, and the series may have further members that aren't given here. A pair of members is compared in the methods that have both. The methods disagree on it if two put it in opposite orders, each by more than any stated margin, and it's otherwise too close to tell if one is within that margin. Signs are counted likewise. A percentage is null where the mean size is within the margin. Agreement between methods doesn't show that they're right.", "quantities": [{"quantity": "the energy of the fastest reaction's top, from the reactants, in eV", "methods_and_checks": ["Each member is the first loss from one small, full layer, of a molecule from its better-held half (or of the nearest pairs, for a disulfide). A molecule's going back as it came is left out of the losses by heat. Which sorts were searched depends on what lies near those molecules, such as a proton of the face's, so a difference between members may be their packings' doing. A lower path, or another reaction altogether, may exist. Plane-wave PAW DFT on slabs in the DFT code. Learned potentials proposed the structures, r²SCAN+rVV10 converged them, and any other method is a single point on those. Energies have no zero-point terms. The fastest of the searched reactions is taken for each member, by transition-state theory at 250 °C and 10 Pa, so its sort can change along the series. No rate can exceed the gas's collisions with a site. A star marks what is bound to the surface, and an amorphous face is one small patch, whose sites may not be typical. A product can fall back until its by-product leaves, or until a further step uses it up, which is assumed to take a second. An H atom that splits off an arriving molecule on a metal is assumed not to return. This method's transition states missed our check against measurements: r²SCAN+rVV10 put 18 of 19, mostly of small molecules on silicon and metals, lower against the gas than experiments do, and was off by 0.38 eV on average (76% of their mean size, or 3.7 decades in a rate at 250 °C), and rev-vdW-DF2 by 0.30 eV (59%). A second check judged r²SCAN+rVV10's mean errors by pass marks that we fixed beforehand. Its measurements are mostly of small molecules, and its desorptions mostly of weakly bound ones, near 200 K. The 55 free-energy barriers to desorption from metals were 22% off, mostly too high, which passes, but is no better than guessing one value for all (rev-vdW-DF2 was 30% off, mostly too low, and misses). Without Au and Ag r²SCAN+rVV10's error is 32%, which would miss. The 31 on bare oxides and graphite were 18% off, which passes (rev-vdW-DF2 was 29% off, and misses). The 20 prefactors of desorption were 1.5 decades off, mostly too high, which only just passes, but is no better than guessing one value for all. The 16 free-energy barriers to a first reaction on metals were 26% off, mostly too low, which misses (rev-vdW-DF2 was 26% off, mostly too low, and misses). The 14 free-energy barriers to a layer's decomposition on metals were 51% off, mostly too high, which misses, and is no better than guessing one value for all (rev-vdW-DF2 was 50% off, and misses). The worst was four times too high, in a perfect layer that left its fragments no free site, and 3 more layers gave no value. The 10 chances that a precursor reacts at a collision were 4.2 decades off, too high in 8, which misses, and is no better than guessing one value for all (rev-vdW-DF2 was 4.0 decades off, too high in 8, and misses). About half of those references are our estimates from the dose that saturates a face, whereas the calculation is for its best site. The 12 chances that H₂ or CH₄ reacts at a collision with a metal were 1.6 decades off, too high in 12, which passes (rev-vdW-DF2 was 1.0 decades off, too high in 10, and passes). The 43 full layers' densities were 27% off, which misses. On metals the outcome was right for 42 of 43 molecules that react on heating, and 18 of 27 that leave whole, which misses. Another 5 of its slowest cases hadn't ended. No rate was checked for a precursor of Mo, Ru or Hf, on a native oxide, or for any precursor on a layer. These are calculated steps on ideal slabs, and no forecast of whether or where a film grows, even where the methods agree. A rule that we built on such steps called 22 of 50 published cases of selective deposition rightly (44%), where always saying “no selectivity” gets 25."], "members": [{"member": "H₂O [water]", "note": "C₁₁H₁₉O₂* + H₂O → Hthd + OH*. In r²SCAN+rVV10 its products lie 1.59 eV above that top, which can matter more to its rate. Its cell is the wider one. The layer is crowded, in that its weakest molecule gains 1.6 eV less than a lone one in r²SCAN+rVV10. Any one molecule's loss can relieve that, so a fast loss may only thin the layer. ", "r²SCAN+rVV10": -0.84, "rev-vdW-DF2": -0.66, "optB88-vdW": -0.7}]}, {"quantity": "the fastest reaction's barrier from the bound molecule, in eV", "methods_and_checks": ["Each member is the first loss from one small, full layer, of a molecule from its better-held half (or of the nearest pairs, for a disulfide). A molecule's going back as it came is left out of the losses by heat. Which sorts were searched depends on what lies near those molecules, such as a proton of the face's, so a difference between members may be their packings' doing. A lower path, or another reaction altogether, may exist. Plane-wave PAW DFT on slabs in the DFT code. Learned potentials proposed the structures, r²SCAN+rVV10 converged them, and any other method is a single point on those. Energies have no zero-point terms. The fastest of the searched reactions is taken for each member, by transition-state theory at 250 °C and 10 Pa, so its sort can change along the series. No rate can exceed the gas's collisions with a site. A star marks what is bound to the surface, and an amorphous face is one small patch, whose sites may not be typical. A product can fall back until its by-product leaves, or until a further step uses it up, which is assumed to take a second. An H atom that splits off an arriving molecule on a metal is assumed not to return. This method's transition states missed our check against measurements: r²SCAN+rVV10 put 18 of 19, mostly of small molecules on silicon and metals, lower against the gas than experiments do, and was off by 0.38 eV on average (76% of their mean size, or 3.7 decades in a rate at 250 °C), and rev-vdW-DF2 by 0.30 eV (59%). A second check judged r²SCAN+rVV10's mean errors by pass marks that we fixed beforehand. Its measurements are mostly of small molecules, and its desorptions mostly of weakly bound ones, near 200 K. The 55 free-energy barriers to desorption from metals were 22% off, mostly too high, which passes, but is no better than guessing one value for all (rev-vdW-DF2 was 30% off, mostly too low, and misses). Without Au and Ag r²SCAN+rVV10's error is 32%, which would miss. The 31 on bare oxides and graphite were 18% off, which passes (rev-vdW-DF2 was 29% off, and misses). The 20 prefactors of desorption were 1.5 decades off, mostly too high, which only just passes, but is no better than guessing one value for all. The 16 free-energy barriers to a first reaction on metals were 26% off, mostly too low, which misses (rev-vdW-DF2 was 26% off, mostly too low, and misses). The 14 free-energy barriers to a layer's decomposition on metals were 51% off, mostly too high, which misses, and is no better than guessing one value for all (rev-vdW-DF2 was 50% off, and misses). The worst was four times too high, in a perfect layer that left its fragments no free site, and 3 more layers gave no value. The 10 chances that a precursor reacts at a collision were 4.2 decades off, too high in 8, which misses, and is no better than guessing one value for all (rev-vdW-DF2 was 4.0 decades off, too high in 8, and misses). About half of those references are our estimates from the dose that saturates a face, whereas the calculation is for its best site. The 12 chances that H₂ or CH₄ reacts at a collision with a metal were 1.6 decades off, too high in 12, which passes (rev-vdW-DF2 was 1.0 decades off, too high in 10, and passes). The 43 full layers' densities were 27% off, which misses. On metals the outcome was right for 42 of 43 molecules that react on heating, and 18 of 27 that leave whole, which misses. Another 5 of its slowest cases hadn't ended. No rate was checked for a precursor of Mo, Ru or Hf, on a native oxide, or for any precursor on a layer. These are calculated steps on ideal slabs, and no forecast of whether or where a film grows, even where the methods agree. A rule that we built on such steps called 22 of 50 published cases of selective deposition rightly (44%), where always saying “no selectivity” gets 25."], "members": [{"member": "H₂O [water]", "note": "C₁₁H₁₉O₂* + H₂O → Hthd + OH*. In r²SCAN+rVV10 its products lie 1.59 eV above that top, which can matter more to its rate. Its cell is the wider one. The layer is crowded, in that its weakest molecule gains 1.6 eV less than a lone one in r²SCAN+rVV10. Any one molecule's loss can relieve that, so a fast loss may only thin the layer. ", "r²SCAN+rVV10": 0.54, "rev-vdW-DF2": 0.53, "optB88-vdW": 0.53}]}, {"quantity": "the fastest reaction's effective free-energy barrier G at 250 °C and 10 Pa, in eV, such that its rate for a site is (kT/h) exp(−G/kT)", "methods_and_checks": ["Each member is the first loss from one small, full layer, of a molecule from its better-held half (or of the nearest pairs, for a disulfide). A molecule's going back as it came is left out of the losses by heat. Which sorts were searched depends on what lies near those molecules, such as a proton of the face's, so a difference between members may be their packings' doing. A lower path, or another reaction altogether, may exist. Plane-wave PAW DFT on slabs in the DFT code. Learned potentials proposed the structures, r²SCAN+rVV10 converged them, and any other method is a single point on those. Energies have no zero-point terms. The fastest of the searched reactions is taken for each member, by transition-state theory at 250 °C and 10 Pa, so its sort can change along the series. No rate can exceed the gas's collisions with a site. A star marks what is bound to the surface, and an amorphous face is one small patch, whose sites may not be typical. A product can fall back until its by-product leaves, or until a further step uses it up, which is assumed to take a second. An H atom that splits off an arriving molecule on a metal is assumed not to return. This method's transition states missed our check against measurements: r²SCAN+rVV10 put 18 of 19, mostly of small molecules on silicon and metals, lower against the gas than experiments do, and was off by 0.38 eV on average (76% of their mean size, or 3.7 decades in a rate at 250 °C), and rev-vdW-DF2 by 0.30 eV (59%). A second check judged r²SCAN+rVV10's mean errors by pass marks that we fixed beforehand. Its measurements are mostly of small molecules, and its desorptions mostly of weakly bound ones, near 200 K. The 55 free-energy barriers to desorption from metals were 22% off, mostly too high, which passes, but is no better than guessing one value for all (rev-vdW-DF2 was 30% off, mostly too low, and misses). Without Au and Ag r²SCAN+rVV10's error is 32%, which would miss. The 31 on bare oxides and graphite were 18% off, which passes (rev-vdW-DF2 was 29% off, and misses). The 20 prefactors of desorption were 1.5 decades off, mostly too high, which only just passes, but is no better than guessing one value for all. The 16 free-energy barriers to a first reaction on metals were 26% off, mostly too low, which misses (rev-vdW-DF2 was 26% off, mostly too low, and misses). The 14 free-energy barriers to a layer's decomposition on metals were 51% off, mostly too high, which misses, and is no better than guessing one value for all (rev-vdW-DF2 was 50% off, and misses). The worst was four times too high, in a perfect layer that left its fragments no free site, and 3 more layers gave no value. The 10 chances that a precursor reacts at a collision were 4.2 decades off, too high in 8, which misses, and is no better than guessing one value for all (rev-vdW-DF2 was 4.0 decades off, too high in 8, and misses). About half of those references are our estimates from the dose that saturates a face, whereas the calculation is for its best site. The 12 chances that H₂ or CH₄ reacts at a collision with a metal were 1.6 decades off, too high in 12, which passes (rev-vdW-DF2 was 1.0 decades off, too high in 10, and passes). The 43 full layers' densities were 27% off, which misses. On metals the outcome was right for 42 of 43 molecules that react on heating, and 18 of 27 that leave whole, which misses. Another 5 of its slowest cases hadn't ended. No rate was checked for a precursor of Mo, Ru or Hf, on a native oxide, or for any precursor on a layer. These are calculated steps on ideal slabs, and no forecast of whether or where a film grows, even where the methods agree. A rule that we built on such steps called 22 of 50 published cases of selective deposition rightly (44%), where always saying “no selectivity” gets 25."], "members": [{"member": "H₂O [water]", "note": "C₁₁H₁₉O₂* + H₂O → Hthd + OH*. In r²SCAN+rVV10 its products lie 1.59 eV above that top, which can matter more to its rate. In r²SCAN+rVV10 that rate is 10^1.0 s⁻¹. Its cell is the wider one. The layer is crowded, in that its weakest molecule gains 1.6 eV less than a lone one in r²SCAN+rVV10. Any one molecule's loss can relieve that, so a fast loss may only thin the layer. ", "r²SCAN+rVV10": 1.25, "rev-vdW-DF2": 0.87, "optB88-vdW": 0.97}]}]}